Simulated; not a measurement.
{"formula": "AgTcF5", "space_group": "C2/c", "property": "relaxed structure and formation energy", "method": {"name": "r²SCAN", "program": "dft", "known_error": "On oxides and halides in our tests, it missed measured formation enthalpies by 0.07 eV per atom and volumes by 1% on average. Its competing phases and elements may have used any of our builds. Put on one zero, their energies agreed within 0.13 meV per atom in nine of ten, but about one magnetic run in fifty ended in another state."}, "notes": ["The hull is built from a list of measured and predicted phases of these elements, in the same method. Most of those were relaxed by a learned potential and then loosely by DFT, which in a few left the potential's cell as it was.", "In our tests the cohesive energies of 22 transition metals missed by 0.4 eV per atom on average, and a compound carries its elements' errors in proportion.", "The density takes Tc's mass number as 98.", "A label such as F1 counts that element's sites, in the structure's order.", "The formation energy is relative to fcc Ag, hcp Tc and F₂ molecules.", "Technetium has no stable isotope, so this crystal is radioactive.", "r²SCAN can choose the wrong magnetic order, or give one to a crystal that really has none."], "caution": "Some of these results are doubtful; see the notes after them.", "structure": {"cell": {"a": 8.914, "b": 6.752, "c": 7.844, "beta": 112.26}, "sites": [["Ag", "4e", 0, 0.4822, 0.25], ["Tc", "4a", 0, 0, 0], ["F", "4e", 0, 0.0504, 0.25], ["F", "8f", 0.0572, 0.275, 0.9973], ["F", "8f", 0.2233, 0.0756, 0.6105]], "relaxed_in": "r²SCAN", "before_relaxation": {"source": "a calculated one from the Alexandria database", "space_group": "C2/c", "cell": {"a": 9.234, "b": 7.035, "c": 7.925, "beta": 113.34}, "sites": [["Ag", "4e", 0, 0.4817, 0.25], ["Tc", "4a", 0, 0, 0], ["F", "4e", 0, 0.0626, 0.25], ["F", "8f", 0.0405, 0.2711, 0.9866], ["F", "8f", 0.2244, 0.0542, 0.6149]]}}, "values": {"formation_energy_eV_per_atom": -2.075, "energy_above_hull_meV_per_atom": 11, "cohesive_energy_eV_per_atom": 4.01, "band_gap_eV": 1.72, "gap_is_direct": false, "least_direct_gap_eV": 1.77, "density_g_per_cm3": 4.57, "volume_Å3_per_atom": 15.6, "magnetic_order": "antiferromagnetic", "kind_of_order_is_decided_in_this_method": true, "net_moment_μB_per_formula_unit": 0.0, "dimensions_of_bonding": 3, "is_polar": false, "nearest_neighbours_Å": {"Tc–F": 1.91, "Ag–F": 2.32}, "neighbours": {"Ag": "7 F at 2.32 to 2.92 Å", "Tc": "6 F (2 at 1.91, 2 at 1.93 and 2 at 1.99 Å) [TcF₆ octahedron, angles 87 to 93°]", "F1": "2 Tc at 1.99 Å (160° apart) and 1 Ag at 2.92 Å", "F2": "1 Tc at 1.93 Å and 2 Ag at 2.44 and 2.63 Å", "F3": "1 Tc at 1.91 Å and 1 Ag at 2.32 Å (Tc–F–Ag 155°)"}, "shortest_distances_of_other_pairs_Å": {"Ag–Tc": 3.8, "Tc–Tc": 3.92, "Ag–Ag": 3.93}, "lowest_mixture_of_other_formulas": [{"formula": "Ag2TcF6", "space_group": "P4_2/mnm", "share_of_atoms": 0.643, "formation_energy_eV_per_atom": -1.924, "structure_is_from": "OQMD"}, {"formula": "TcF4", "space_group": "Fdd2", "share_of_atoms": 0.357, "formation_energy_eV_per_atom": -2.376, "structure_is_from": "our own calculations"}], "energy_above_that_mixture_meV_per_atom": 11}, "notes_on_the_results": {"notes": ["DFT reaches this structure both by itself and after a learned potential has taken the relaxation's first steps. No distortion of lower symmetry was looked for, except any that an order of spins or orbitals brings, so the crystal may be unstable against one.", "Through its 7 F, Ag shares edges with 2 Ag and 2 Tc, and corners with 4 Tc. Through its 6 F, Tc shares edges with 2 Ag, and corners with 4 Ag and 2 Tc (Tc–F–Tc 160°).", "Another structure of this formula, one built by analogy with a form of AgCoF₅, in space group C2/c too but with its atoms arranged differently, lies 6 meV per atom below the crystal. That structure has a formation energy of −2.081 eV per atom and 15.5 Å³ per atom, and is listed with 14 atoms in its primitive cell. On its own mesh of k-points, that structure's gap is 1.7 eV in r²SCAN (a full calculation may find another magnetic order, and a gap that differs by about 1 eV).", "The band gap is indirect, from the zone-boundary point k = (0, 0, 0.5) to Γ. The least direct gap lies at a point near k = (0.24, 0.26, −0.01). Here k is in the reciprocal axes of the conventional cell.", "Without a U, the gap in r²SCAN of a compound with moments on an open d shell can be several times too narrow."]}, "run_times": {"relaxation_and_ground_state": ["The learned potential PET-MAD, first guess at the structure, which DFT may not use (14 atoms): 15 s on 4 vCPUs (AMD EPYC).", "r²SCAN single point, 7 runs (14 atoms): from 9 s (48 k-points, light settings) to 27 s (4×4×4 k-mesh, spin-polarised, light settings) on 4 vCPUs (Intel Xeon), summing to 2.1 min.", "r²SCAN single point, 8 runs (spin-polarised): from 7 s (28 atoms, 24 k-points, light settings) to 32 s (14 atoms, 192 k-points) on 16 vCPUs (Intel Xeon), summing to 2.5 min.", "r²SCAN relaxation, 3 runs (14 atoms, spin-polarised): from 8 s (48 k-points, 6 steps) to 22 s (32 k-points, 8 steps) on 16 vCPUs, summing to 44 s.", "r²SCAN single point with band energies, 3 runs (14 atoms, 192 k-points, spin-polarised): from 23 s (bands at 45 k-points) to 46 s (bands at 171 k-points) on 16 vCPUs (Intel Xeon), summing to 98 s.", "Together these used 88 vCPU-minutes."]}}